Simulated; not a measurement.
{"film": "amorphous In–Zn oxide (In:Zn = 5:1)", "defect": "one added H", "method": "Plane-wave PAW DFT in VASP 6.6.1, with the potentials In_d, Ga_d_GW, Zn, O and H, at 450 eV, in a periodic amorphous cell of about 72 metal atoms, made self-consistent at the one k-point (¼, ¼, ¼). Each run begins with a rough one in PBEsol, which in a charged cell gives a BRMIX warning, as it starts from neutral atoms. Every run is a single point at a structure that r²SCAN relaxed in our DFT code, in a cell that a learned potential had quenched. A defect's structure is a minimum from a search about one site. It needn't be the lowest there, nor its charge the stable one. The cell has one defect for about 100 O, and a uniform background cancels any charge. Its O are matched to the perfect film's by the least movement, which also names any vacant site, and a distance from the defect is from the nearest of that site and its H. r²SCAN and LAK are meta-GGAs, and HSE06 is a screened hybrid. A shift is a core electron's binding energy, as XPS sees it, less its element's mean in the perfect cell. An initial-state shift has no hole, and is that of the depth of r²SCAN's 1s level, for the metals too. A shift with the hole comes from the cost in total energy of taking an electron from one atom's O 1s, In 3d, Ga 2p or Zn 2p shell and out of the cell, while the valence electrons relax, without spin, and the atoms and the other core electrons are held. That cost less the 1s level's depth is set against its mean over eight O, or two atoms of that metal, drawn at random from the perfect cell, and the difference is added to the initial-state shift. A defect's cell is aligned with the perfect one on the levels of the half of the atoms that lie furthest from the defect. The atoms described are any hydroxyl's O, the nearest metal to any H on metal and, where electrons are trapped, the nearby metal or pair of metals whose spheres gain most s electrons in r²SCAN. Beside an H, those must also match the metals that hold the electrons in our DFT code. If that leaves no O or no metal, the most changed one is added, which is that within 4 Å whose 1s level the defect moves most, up or down. In, Ga and Zn count as bonded to O within 2.65, 2.35 and 2.5 Å, and to H within 2.45, 2.2 and 2.25, and H to O within 1.3.", "film's_making": "The film is modelled by 7 cubic, periodic and stoichiometric cells of 174 atoms, with no surface and no hydrogen of their own. A learned potential cooled each from a melt, at 30 K/ps from 1,900 to 700 K, at no pressure. Most compositions were cooled more slowly, but those like this one then tend to crystallise. 1 more of this film's cells was dropped for beginning to crystallise. r²SCAN relaxed the cells to zero pressure, though a cube keeps a shear stress of about 1 GPa, and aged them: it put a vacancy (neutral, and +2) or a proton at each O, or a hydride beside each metal atom, relaxed, undid that and relaxed again, and kept any form that was over 0.04 eV lower with no O–O or metal–metal bond. A wider search can still find lower ones. A sputtered or ALD film isn't made so, and its structure may differ.", "known_errors": "An initial-state shift can have the wrong sign beside a defect: in our first 450 or so defects, r²SCAN's hole added 0.4 to 1.0 eV at a hydroxyl, and took 0.3 to 1.0 eV from a metal with trapped electrons, 0.2 ± 0.1 from a hydride's metal and 0.1 ± 0.2 from an O beside a vacancy. Beside a charged defect that was alone, with no free carriers, the shifts would be roughly 0.2 eV higher for each positive charge and lower for each negative one, which can be 100% of them, and that isn't added. The few drawn atoms leave the zero of the shifts with a hole unsure by about 0.04 eV, or 8% of a shift of 0.5 eV. In five defects' cells, a cutoff of 600 eV or four k-points moved r²SCAN's shifts by at most 0.01 eV, or 2% of their mean size. Between gases, such shifts were within about 5% of those of PySCF with all electrons, though each metal had only two or three gases. No larger cell was tried, and no second code has repeated a film.", "lab_check": "Against hydroxyls' measured O 1s shifts in eight crystalline hydroxides and oxyhydroxides, r²SCAN's were 14% (0.16 eV) off on average, mostly too small, which passes our bar of 25%. LAK's and HSE06's were 12% off. In amorphous InGaZnO₄, ZnGa₂O₄ and ZnAl₂O₄, seven separations of O 1s from a metal's line, less the same in that metal's own oxide, were 92% (0.23 eV) off in r²SCAN, which misses that bar, though the sources themselves scatter by 0.1 to 0.3 eV. The shifts of metal–metal bonds in GaSe and InSe had the right sign and were 33% too small, but are too few for a test. No shift at a vacancy or a hydride was checked.", "series": "XPS shifts: added H atoms in amorphous In–Zn oxide (In:Zn = 5:1)", "cell": {"name": "cell 7, site 89", "atoms_with_no_defect": "In60 Zn12 O102", "side_Å": 13.26, "film's_density_g/cm³": 6.63}, "charge": "+1", "hydrogen_is": "a hydroxyl", "atoms_within_4_Å_of_the_defect_or_described_below,_by_their_numbers_in_this_cell,_xyz_in_Å": "H 174: 0.00 0.00 0.00; O 103: 0.60 0.09 -0.83; O 128: -0.77 -0.32 1.29; Zn 70: 2.40 0.50 -0.12; Zn 62: 0.80 -1.95 -1.37; In 18: 0.09 -2.26 1.46; In 25: -2.46 0.83 0.74; O 142: -1.75 1.80 -1.09; In 48: -0.45 0.76 -2.66; O 127: -0.85 2.27 1.42; O 94: -0.92 -2.69 -0.49; In 44: -0.01 2.99 -0.41; O 144: 1.81 -2.40 0.25; In 17: -0.21 0.97 2.93; O 147: 2.02 2.47 0.24; O 89: 0.86 -1.06 3.21; O 166: -1.38 -1.13 -3.10; O 164: -3.54 -0.59 -0.20; O 85: 0.57 2.67 -2.37; O 159: 1.43 -1.26 -3.14; O 149: 3.40 -0.17 1.38; In 54: -2.75 -2.03 -1.52", "atoms": [{"line": "O 1s of atom 103", "is": "a hydroxyl's O", "neighbours_(and_how_many_O_each_metal_has)": "Zn at 1.98 Å (4 O), Zn at 2.12 Å (5 O), In at 2.21 Å (6 O); H at 1.026 Å", "from_the_defect_Å": 1.03, "in_the_perfect_film": "Zn at 1.92 Å (4 O), Zn at 2.07 Å (5 O), In at 2.08 Å (5 O)", "moved_from_there_Å": 0.25, "initial-state_shift_in_r²SCAN_eV": 0.59, "of_which_the_change_from_the_perfect_film_eV": 0.83, "shift_with_the_hole_eV": {"r²SCAN": 1.17, "LAK": 1.26, "HSE06": 1.14}}, {"line": "In 3d of atom 18", "is": "the most changed metal within 4 Å", "neighbours": "O at 2.11, 2.12, 2.13, 2.24, 2.26 and 2.34 Å; nearest metal Zn at 2.94 Å", "from_the_defect_Å": 2.69, "in_the_perfect_film": "O at 2.11, 2.13, 2.15, 2.25, 2.29 and 2.38 Å; nearest metal Zn at 2.91 Å", "moved_from_there_Å": 0.04, "initial-state_shift_in_r²SCAN_eV": -0.18, "of_which_the_change_from_the_perfect_film_eV": -0.2, "shift_with_the_hole_eV": {"r²SCAN": -0.19, "LAK": -0.2, "HSE06": -0.22}}], "other_atoms_within_4_Å": {"columns": "the atom (and its neighbours), its distance from the defect in Å, its initial-state shift in r²SCAN, and the change in that from the perfect film, in eV", "rows": ["O 128 (In3, was In3Zn) 1.53 -0.53 -0.09", "Zn 70 (4 O) 2.46 0.18 0.11", "Zn 62 (5 O) 2.51 -0.06 -0.13", "In 25 (6 O, was 5 O) 2.70 -0.28 -0.10", "O 142 (In4) 2.74 -0.11 -0.19", "In 48 (6 O, was 5 O) 2.80 0.20 -0.06", "O 127 (In4) 2.81 0.09 -0.18", "O 94 (In3Zn) 2.89 -0.16 -0.09", "In 44 (5 O) 3.02 0.32 0.17", "O 144 (In2Zn2) 3.02 -0.26 -0.14", "In 17 (5 O) 3.09 0.22 -0.06", "O 147 (In2Zn2) 3.20 0.55 0.03", "O 89 (In4) 3.49 0.12 -0.06", "O 166 (In4) 3.58 0.20 -0.09", "O 164 (In3) 3.59 -0.62 -0.09", "O 85 (In3) 3.62 -0.18 0.02", "O 159 (In2Zn, was In3Zn) 3.68 -0.05 -0.03", "O 149 (In2Zn2) 3.68 -0.31 -0.01", "In 54 (6 O) 3.75 -0.42 -0.03"]}, "initial-state_shifts_in_r²SCAN_of_the_cell's_101_O_other_than_a_hydroxyl's": {"mean_change_from_the_perfect_film_of_the_12_within_4_Å_eV": -0.08, "greatest_eV": {"here": 0.66, "at_the_same_sites_in_the_perfect_film": 0.73}, "number_over_+0.8_eV": {"here": 0, "at_the_same_sites_in_the_perfect_film": 0}}, "rough_addition_to_the_shifts_beside_the_defect_if_it_were_alone,_with_no_background_or_free_carriers,_as_a_point_charge_in_the_film's_calculated_static_permittivity_eV": 0.16, "mean_seconds_for_one_hole_on_16_vCPUs,_with_the_last_two_starting_from_r²SCAN's_orbitals": {"the start in PBEsol": 215, "r²SCAN": 392, "LAK": 602, "HSE06": 3035}, "run_times": ["r²SCAN ground state, with core levels and field gradients, in VASP, 2 runs (174 to 175 atoms): 468 to 497 s each on 16 vCPUs (Intel Xeon).", "single points with a core hole in r²SCAN, then LAK, then HSE06, in VASP, 2 runs (175 atoms): 3,820 to 4,671 s each on 16 vCPUs (AMD EPYC).", "LAK ground state, with core levels and field gradients, in VASP (175 atoms): 1,056 s on 16 vCPUs (AMD EPYC).", "HSE06 ground state, with core levels and field gradients, in VASP (175 atoms): 2,565 s on 16 vCPUs (Intel Xeon)."]}